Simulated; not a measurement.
{"formula": "PbGe3Br8", "space_group": "R-3m", "property": "Bader charges", "method": {"name": "r²SCAN+rVV10, with Bader's analysis of the density", "program": "our DFT code", "known_error": "In our tests on over 100 crystals, our DFT code's and VASP's mean charges of an element differed by 0.01 e in the median, and by about 0.3 e at most, in perchlorates, where our DFT code's match a calculation with all the electrons."}, "notes": ["A Bader charge is not an oxidation state: in a salt it's usually smaller, and in an alloy it also counts how the atoms share the space.", "Our own script averages the atoms' charges, and gives any maximum of the density on a bond between two like atoms of a non-metal or metalloid to those atoms.", "The values leave out spin–orbit coupling.", "The remaining notes are on the crystal's structure and ground state.", "Without spin–orbit coupling, the gap in r²SCAN+rVV10 of a halide of Tl or Pb is typically about 10% too narrow."], "values": {"mean_charges_e": {"Pb": 1.17, "Ge": 1.0, "Br": -0.52}, "mean_basin_volumes_Å3": {"Pb": 24.4, "Ge": 17.9, "Br": 36.1}}, "structure": {"cell": {"a": 8.192, "c": 19.1}, "sites": [["Pb", "3a", 0, 0, 0], ["Ge", "9e", 0.5, 0, 0], ["Br", "6c", 0, 0, 0.2503], ["Br", "18h", 0.1564, 0.8436, 0.5808]], "relaxed_in": "r²SCAN+rVV10", "starting_structure": "a calculated one from the Alexandria database"}, "ground_state": {"method": "r²SCAN+rVV10", "program": "our DFT code", "energy_above_hull_meV_per_atom": 33, "magnetic_order": "none"}, "notes_on_the_results": {"notes": ["The remaining notes are on the crystal's structure and ground state.", "The crystal's relaxation began in space group C2/m with 12 atoms in the primitive cell, and ended within 0.03 Å of the higher symmetry of space group R-3m."]}, "run_times": {"this_property": ["Our DFT code, r²SCAN+rVV10 single point with Bader charges (12 atoms, 120 k-points): 15 s on 16 vCPUs (Intel Xeon)."]}}